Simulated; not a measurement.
{"formula": "C14H18O10S2", "space_group": "P-1", "property": "effective masses", "method": {"name": "r²SCAN+rVV10 without spin–orbit coupling or phonons, as the bare bands' conductivity masses, averaged over each edge's carriers at 300 K", "program": "The DFT code and BoltzTraP2 26.3.1"}, "notes": ["A carrier's mass is the harmonic mean over directions.", "The distance to the next band is the least at one k-point, among the states within 0.1 eV of the edge.", "A density-of-states mass gives the effective density of states at 300 K, and can lie under the conductivity mass where a band isn't parabolic.", "Values are capped at 50 mₑ. A heavier mass is only rough, and the interpolation's noise can make it far too light.", "Coordinates of k are in the reciprocal axes of the conventional cell.", "The remaining notes are on the crystal's structure and ground state.", "In a crystal of molecules, the gap in r²SCAN+rVV10 was typically 35 to 45% narrower than by G₀W₀ in our tests."], "values": {"electron_mass_mₑ": 12, "electron_masses_by_direction_mₑ": {"at 7° from the normal to the ab plane": 6.1, "along b": 11, "normal to the bc plane": "over 50"}, "electron_density_of_states_mass_mₑ": 9.8, "effective_density_of_conduction_states_at_300_K_per_cm3": 7.7e+20, "conduction_bottom_at": "zone-boundary point k = (0.5, 0, 0.5)", "distance_to_the_next_conduction_band_eV": 0.69, "hole_mass_mₑ": 5.7, "hole_masses_by_direction_mₑ": {"at 17° from [01−1]": 3.7, "at 13° from [011]": 5.6, "at 10° from a": 13}, "hole_density_of_states_mass_mₑ": 4.5, "effective_density_of_valence_states_at_300_K_per_cm3": 2.4e+20, "valence_top_at": "zone-boundary point k = (0.5, 0, 0)", "distance_to_the_next_valence_band_eV": 0.12}, "structure": {"cell": {"a": 7.265, "b": 7.129, "c": 8.831, "alpha": 81.29, "beta": 80.79, "gamma": 74.04}, "sites": [["C", "2i", 0.0229, 0.1734, 0.4101], ["C", "2i", 0.0309, 0.3709, 0.3281], ["C", "2i", 0.0674, 0.9487, 0.6444], ["C", "2i", 0.0896, 0.1203, 0.5536], ["C", "2i", 0.1429, 0.9064, 0.7969], ["C", "2i", 0.4029, 0.307, 0.9522], ["C", "2i", 0.4527, 0.7409, 0.3456], ["H", "2i", 0.1065, 0.7908, 1.0032], ["H", "2i", 0.1521, 0.2182, 0.5992], ["H", "2i", 0.2058, 0.5329, 0.2536], ["H", "2i", 0.2828, 0.2519, 0.9351], ["H", "2i", 0.3241, 0.7853, 0.4271], ["H", "2i", 0.3776, 0.4629, 0.9112], ["H", "2i", 0.428, 0.2759, 0.0727], ["H", "2i", 0.4389, 0.1861, 0.6401], ["H", "2i", 0.5106, 0.582, 0.3569], ["O", "2i", 0.0386, 0.8212, 0.9077], ["O", "2i", 0.1111, 0.5093, 0.7144], ["O", "2i", 0.2044, 0.4012, 0.3155], ["O", "2i", 0.2262, 0.7246, 0.1474], ["O", "2i", 0.2873, 0.9522, 0.8145], ["S", "2i", 0.3856, 0.8263, 0.1563]], "relaxed_in": "r²SCAN+rVV10", "starting_structure": "a measured one from the Crystallography Open Database"}, "ground_state": {"method": "r²SCAN+rVV10", "program": "dft", "energy_above_hull_meV_per_atom": 185, "magnetic_order": "none"}, "notes_on_the_results": {"notes": ["Electrons, whose edge lies at the zone-boundary point k = (0.5, 0, 0.5): 6.10 mₑ at 7° from the normal to the ab plane, 11.4 along b and 960 normal to the bc plane, with a harmonic mean of 11.9. Their density-of-states mass, with all bands and valleys, is 9.78 mₑ. At the edge's own wavevector, the next band lies 0.87 eV higher. Among the states within 0.1 eV of the edge, that vertical distance falls to about 0.69 eV.", "The remaining notes are on the crystal's structure and ground state.", "Its volume ends 5% smaller than in the measured structure from which it began. The calculation leaves out thermal and zero-point expansion."], "on_the_method": {"known_error": "We have no test on crystals of molecules or on bands as narrow as its electrons' and holes', whose masses depend strongly on the functional, and whose real carriers often hop as small polarons."}}, "run_times": {"this_property": ["r²SCAN+rVV10 single point with band energies, 4 runs (44 atoms, 24 k-points): from 16 s (bands at 62 k-points) to 32 s (bands at 320 k-points) on 16 vCPUs (AMD EPYC), summing to 1.7 min.", "BoltzTraP2, band interpolation and Boltzmann transport (44 atoms, 5 bands, 319 irreducible k-points): 3 s on 4 vCPUs (AMD EPYC).", "Together these used 28 vCPU-minutes."]}}